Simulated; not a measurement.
{"formula": "RaVF6", "space_group": "C2/m", "property": "effective masses", "method": {"name": "r²SCAN+U without spin–orbit coupling or phonons, as the bare bands' conductivity masses, averaged over each edge's carriers at 300 K", "program": "The DFT code and BoltzTraP2 26.3.1"}, "notes": ["A carrier's mass is the harmonic mean over directions.", "The distance to the next band is the least at one k-point, among the states within 0.1 eV of the edge.", "A density-of-states mass is that of one band with both spins which would hold as many carriers.", "The moments are held in their order, which a real crystal may have lost at 300 K. Another order, even of nearly the same energy, can halve or double a heavy mass.", "These masses can depend strongly on the U, and with the same U two codes differed by a quarter in one of our tests. Real carriers in such a crystal may hop as small polarons, which are left out.", "Coordinates of k are in the reciprocal axes of the conventional cell.", "The remaining notes are on the crystal's structure and ground state.", "Nearly all the compounds of Ra from which the hull is built are copies of like elements' compounds, so a missing competing phase is likelier than usual.", "In our tests on five chlorides and bromides, the gap in r²SCAN with a U was up to 1.5 eV too narrow. We have tested no fluoride, whose gap may be several eV too narrow.", "r²SCAN+U can choose the wrong magnetic order, or give one to a crystal that really has none.", "A U can give moments to a compound with one d electron that really has none, as it does the metal SrVO₃, and VO₂, whose ions really pair.", "With a U, an order of the d orbitals can distort a crystal far more than it really does."], "caution": "Some of these results are doubtful; see the notes after them.", "structure": {"cell": {"a": 6.563, "b": 7.573, "c": 4.913, "beta": 102.5}, "sites": [["Ra", "2a", 0, 0, 0], ["V", "2d", 0, 0.5, 0.5], ["F", "4i", 0.2338, 0, 0.5776], ["F", "8j", 0.0918, 0.3286, 0.7628]], "relaxed_in": "r²SCAN+U (U = 1 eV on V)", "starting_structure": "a calculated one, made by putting other elements into a structure from the Materials Project or the Crystallography Open Database, with its cell estimated from like compounds, by learned potentials and a fit to DFT's volumes"}, "values": {"electron_mass_mₑ": 13, "electron_masses_by_direction_mₑ": {"along b": 10, "at 14° from the normal to the bc plane": 11, "at 14° from c": 24}, "electron_density_of_states_mass_mₑ": 9.3, "effective_density_of_conduction_states_at_300_K_per_cm3": 7.1e+20, "conduction_bottom_at": "zone-boundary point k = (0.5, 0.5, −0.5)", "distance_to_the_next_conduction_band_of_its_spin_eV": 0.0, "distance_to_the_conduction_bottom_of_the_other_spin_eV": 0.72, "hole_mass_mₑ": 18, "hole_masses_by_direction_mₑ": {"at 19° from the normal to the bc plane": 12, "at 19° from c": 20, "along b": 30}, "hole_density_of_states_mass_mₑ": 7.9, "effective_density_of_valence_states_at_300_K_per_cm3": 5.6e+20, "valence_top_at": "zone-boundary point k = (0, 0, 0.5)", "distance_to_the_next_valence_band_of_its_spin_eV": 2.37, "distance_to_the_valence_top_of_the_other_spin_eV": 2.46}, "ground_state": {"method": "r²SCAN+U", "program": "dft", "energy_above_hull_meV_per_atom": 0, "magnetic_order": "ferromagnetic", "kind_of_order_is_decided_in_this_method": false}, "notes_on_the_results": {"notes": ["The gap of these bands, 1.35 eV, is well under HSE06's, 3.24, but HSE06 can overstate the gaps of such compounds, so either may be the nearer.", "The remaining notes are on the crystal's structure and ground state.", "The crystal's structure is within 0.1 Å of space group R-3m.", "The crystal's relaxation began in space group R-3m with 8 atoms in the primitive cell, and didn't keep that symmetry.", "The magnetic order is undecided, since the lowest states are too close to rank with confidence.", "The gap depends on the order: in r²SCAN+U and on the same k-points, another state, with opposed spins and no net moment, has a gap that is 0.09 eV wider."], "on_the_method": {"known_error": "We have no test on magnets or on bands as narrow as its electrons' and holes', whose masses depend strongly on the functional and the U, and whose real carriers often hop as small polarons."}}, "run_times": {"this_property": ["r²SCAN+U single point with band energies, 4 runs (8 atoms, 320 k-points, spin-polarised): from 31 s (bands at 171 k-points) to 79 s (bands at 320 k-points) on 16 vCPUs (Intel Xeon), summing to 3.0 min.", "BoltzTraP2, band interpolation and Boltzmann transport (8 atoms, 3 bands, 281 irreducible k-points): 4 s on 4 vCPUs (AMD EPYC).", "Together these used 48 vCPU-minutes."]}}